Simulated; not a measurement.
{"formula": "SrGaZr2N4", "space_group": "Cmcm", "property": "plasma frequency and Fermi velocity", "method": {"name": "r²SCAN", "program": "The DFT code and BoltzTraP2 26.3.1", "known_error": "In our tests on 28 metals, its plasma frequencies missed the measured ones by 13% in the median and were mostly too high, most of all in the magnets Fe and FeSn, at 1.7 and 2.6 times the measured."}, "notes": ["BoltzTraP2 interpolated the bands from 430 irreducible k-points. The sums over the Fermi surface are at 300 K, without spin–orbit coupling. The plasma frequency is Drude's, unscreened. All electrons are taken to have one mean free path λ, which isn't calculated. Correlations that make electrons heavier are left out."], "values": {"plasma_frequency_eV": 2.81, "rms_fermi_velocity_1e5_m_per_s": 4.47, "resistivity_times_mean_free_path_1e-16_ohm_m2": 32.8, "lowest_plasma_frequency_eV": 1.17, "highest_plasma_frequency_eV": 4.5, "resistivity_times_mean_free_path_along_best_axis_1e-16_ohm_m2": 14.7, "resistivity_times_mean_free_path_along_worst_axis_1e-16_ohm_m2": 93.2}, "structure": {"cell": {"a": 3.297, "b": 11.336, "c": 11.366}, "sites": [["Sr", "4c", 0, 0.0981, 0.25], ["Ga", "4c", 0, 0.8285, 0.25], ["Zr", "8f", 0, 0.3709, 0.0397], ["N", "4a", 0, 0, 0], ["N", "4c", 0, 0.4203, 0.25], ["N", "8f", 0, 0.2659, 0.611]], "relaxed_in": "r²SCAN", "starting_structure": "a calculated one from the Alexandria database"}, "ground_state": {"method": "r²SCAN", "program": "dft", "energy_above_hull_meV_per_atom": 75, "magnetic_order": "none"}, "notes_on_the_results": {"notes": ["The plasma frequency is 4.50 eV along a, 1.41 along b and 1.17 along c, with a root mean square of 2.81. On their own k-mesh, these sums have 0.20 states per eV and atom at the Fermi level.", "The resistivity times λ is 14.7 × 10⁻¹⁶ Ω m² along a, 78.2 along b and 93.2 along c, with a harmonic mean of 32.8."]}, "run_times": {"this_property": ["r²SCAN single point with band energies, 5 runs (16 atoms, 240 k-points): from 6 s (bands at 68 k-points) to 25 s (bands at 320 k-points) on 16 vCPUs, summing to 77 s.", "BoltzTraP2, band interpolation and Boltzmann transport, 3 runs (16 atoms, 4 bands): from 3 s (68 irreducible k-points) to 3 s (430 irreducible k-points) on 4 vCPUs (AMD EPYC), summing to 9 s.", "Together these used 21 vCPU-minutes."]}}